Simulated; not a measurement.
{"reaction": "[Ti(OH)₄(H₂O)₂] + C₂H₆O₂ ⇌ [Ti(C₂H₅O₂)(OH)₃] + 3 H₂O", "what": "Exchange of hydroxide, oxide or water for C₂H₆O₂, to give Ti(IV) with 1 × ethylene glycol, at a net charge of 0", "ligand": {"name": "ethylene glycol", "as_a_neutral_molecule": "C₂H₆O₂", "SMILES_without_its_movable_protons,_and_with_its_donors_numbered": "[O-:1]CC[O-:2]"}, "about": "An equilibrium in water at 25 °C and infinite dilution, of the sort that decides what wet etches, cleans and polishes dissolve and keep in solution. A complex here has one central atom, and is given in its lowest form found, with whatever number of bound waters that has. Ions and ligands are crossed to fill series, so many of these species would really precipitate, polymerise or react further, or form too slowly to be seen, and none of that is considered.", "series": ["Exchange of hydroxide, oxide or water for C₂H₆O₂, to give M(IV) with 1 × ethylene glycol, at a net charge of 0", "Exchange of hydroxide, oxide or water for L, with a charge of 0, to give Ti(IV) with 1 × L, at a net charge of 0", "Exchange of hydroxide, oxide or water for C₂H₆O₂, to give Ti(IV) with n × ethylene glycol, at a net charge of 0", "Exchange of hydroxide, oxide or water for C₂H₆O₂, to give Ti(IV) with 1 × ethylene glycol, at a net charge of q"], "method": {"solvent": "There are two models of the water, both inside a continuum. The fuller one gives each solute 12 explicit outer waters, beyond any that are bound to its centre. The other has no outer waters. The continuum has no hydrogen bonds, and hydrates small or highly charged ions too weakly, so without outer waters a reaction that neutralises charge is often too favourable by many powers of ten.", "structures": "The learned potential OrbMol-v2, with a cheap continuum and corrections from DFT, searched the number of bound waters, the donors, the protons' places, the shape and the conformation. The lowest forms were then relaxed in B3LYP-D4 by PySCF, in C-PCM water with SMD's radii, with def2-SVP on H to F, def2-TZVP on heavier atoms (less the main groups' f functions), and diffuse functions on N, chalcogens and halogens. They were ranked by their free energy in ωB97M-V, the main method, less 8 kJ/mol for each bound water, which is our estimate of its gain from outer waters. The lowest was given outer waters, as were any close second and any likely form with one or two more bound waters, which may last only among outer ones. The lowest of those was then taken, by that method and the potential's vibrations, or by DFT's own where those were in doubt. It's used in every method. The model with no outer waters uses the form from which that cluster was begun, which needn't be its own lowest. Except under its clusters, a species is described below as it is with no outer waters.", "outer_waters": "The learned potential searched about 250 arrangements of the outer waters on that form, and B3LYP-D4 relaxed the whole of the likeliest cluster in which the solute keeps its protons and ligands. Its vibrations are from one-sided differences of DFT's forces, less the potential's estimate of their anharmonic error. A solute X has the chemical potential of X(H₂O)₁₂, less that of (H₂O)₁₂ at a twelfth of the liquid's concentration. One minimum so stands for the liquid's many arrangements. Bound waters may come off as it relaxes, which leaves more than 12 outer ones, and those further ones are subtracted at water's own chemical potential. The solute's conformation isn't searched again among the waters, so it may keep an inner hydrogen bond that they would really open. A free ligand, or an ion with only water's ligands, usually has the mean of two or three independent searches. Any CCSD(T) value with outer waters is ωB97M-V's, plus what CCSD(T) changes in the reaction without them, in which each proton is for this counted as H₃O⁺ less H₂O. There is none if a species has another form among the waters.", "free_energies": "All methods share the terms for nuclear motion: a rigid rotor with B3LYP-D4's unscaled harmonic vibrations, from differences of its forces, with Grimme's free-rotor entropy for modes under about 100 cm⁻¹. Small imaginary wavenumbers, which waters' nearly free turns often give, count as real. The terms include the spin's multiplicity and the symmetry number, which for a complex and its clusters is that of its donors on the nearest ideal polyhedron, halved if it's chiral and its ligand isn't. A linear complex has the whole molecule's, if that is larger. Other forms, conformers and orbital degeneracy aren't counted. Solutes are at 1 mol/L, and water is the pure liquid.", "stand_ins": "So it searched again, with a closed-shell element standing in for the centre, for the outer waters of [Ti(OH)₄(H₂O)₂], and for the outer waters of [Ti(C₂H₅O₂)(OH)₃]. DFT relaxed both results with the real element, and the second was taken if it was clearly lower or a new form.", "energies": "Final energies are single points by PySCF, in the def2-TZVPD basis with density fitting, in SMD's continuum of water at 25 °C, with SMD18's radii for Br and I and at least 2 Å for each metal. Elements past Kr have def2's scalar-relativistic core potentials, and there is no other relativity, no spin–orbit coupling and no counterpoise correction. The second continuum is C-PCM, with 1.2 times the van der Waals radii (1.32 Å for H, and at least 2.4 Å for metals) and no surface tensions. The values in a vacuum are on the same structures. There most ions with two or more negative charges don't bind their last electrons, which only the basis holds in. CCSD(T) is a composite estimate of its basis limit in a vacuum, with ωB97M-V's solvation energy added: Hartree–Fock in quadruple zeta, MP2's correlation extrapolated from triple and quadruple zeta (both by PySCF), and Psi4's DLPNO-CCSD(T) less its local MP2 in triple zeta, with its normal cut-offs, but for a tight one on pairs and looser ones on triples. The bases are jun-cc-pV(n+d)Z for H, B to F and Al to Cl, cc-pwCVnZ for the d block, and aug-cc-pwCVnZ less its highest diffuse shell for the heavier p block, with core potentials from Cu on. The d block's outer cores and the heavier p block's d shells are correlated, and other cores are frozen. On 14 small reactions of ours, the local approximation was 0.014 eV (0.6% of their mean size) from canonical CCSD(T) on average, and at most 0.04 eV (3%), and bound every complex a little too weakly. The local approximation can err more for a metal's oxo ions than for other species. On seven such reactions it was within 0.04 eV of canonical CCSD(T) for four, and off by 1.0, 2.2 and 2.3 powers of ten for the rest, the last being for HMnO₄'s pKa with no outer waters, which it puts at −2.0 against the canonical −4.3 (about 50% off).", "water": "With outer waters, a water molecule's chemical potential is the step from (H₂O)₁₂ to (H₂O)₁₃, by the means of about 16 searches of each. Without them, it's that of one molecule in the continuum, at 55.34 mol/L.", "properties": "Charges, spins and Wiberg's bond orders are of ωB97M-V's orbitals in SMD, in intrinsic atomic orbitals that are built on the free atoms' Hartree–Fock orbitals. The frontier levels are that calculation's too, where the lowest empty one is often a diffuse state, and the dipole is about the centre of mass.", "tests": "Of 464 species that were searched again with twice the starts, 13 came out over 14 kJ/mol lower with outer waters, which is 2.5 powers of ten in a constant, and 13 as much higher. The largest fall was 25 kJ/mol. Of 925 searches of outer waters on ions that had several, 1 ended over 25 kJ/mol above their middle one, or the lower of two. Such a stray is left out, but wouldn't be noticed in a complex with a ligand, which nearly always has only one. In 189 reactions with no outer waters, ωB97M-V/def2-QZVPPD was 2.9 kJ/mol from the main method on average (4.2% of their free energies' mean size). In 189 reactions with no outer waters, ωB97M-V by Psi4 was 0.9 kJ/mol from the main method on average (1.3% of their free energies' mean size).", "runs": "The runs below include those on rival forms, whose warnings needn't apply to the forms that are used."}, "results": [{"model": "with 12 outer waters", "equation": "[Ti(OH)₄(H₂O)₂] + C₂H₆O₂ ⇌ [Ti(C₂H₅O₂)(OH)₃] + 3 H₂O", "known_error": "We found too few measured constants of this sort to check it. As a rough guide, this is the check of our binding constants. Against 553 binding constants that were measured, or follow from measured constants, ωB97M-V's values with 12 outer waters were 2.5 powers of ten off on average (50% of their mean size), with a mean error of +1.8.", "scatter": "Independent searches of one solute's outer waters scatter by about 6 kJ/mol, which here is a standard deviation of about 1.4 in the value.", "log₁₀ K of exchange": {"ωB97M-V": 2.8, "PBE0-D3(BJ)": 5.1, "r²SCAN-D4": 3.5, "CCSD(T)": 3.9}, "agreement": "The 4 methods agree in sign, and span 2.3, or 82% of ωB97M-V's value. They share the structures and the model of the water, whose errors aren't in that spread."}, {"model": "with no outer waters", "equation": "[Ti(OH)₄(H₂O)₂] + C₂H₆O₂ ⇌ [Ti(C₂H₅O₂)(OH)₃] + 3 H₂O", "known_error": "We found too few measured constants of this sort to check it. As a rough guide, this is the check of our binding constants. Against 553 binding constants that were measured, or follow from measured constants, ωB97M-V's values with no outer waters were 9.3 powers of ten off on average (185% of their mean size), with a mean error of +9.3.", "log₁₀ K of exchange": {"ωB97M-V": 5.0, "PBE0-D3(BJ)": 6.0, "r²SCAN-D4": 4.7, "LC-ωPBE-D3(BJ)": 6.5, "CCSD(T)": 6.1}, "agreement": "The 5 methods agree in sign, and span 1.8, or 36% of ωB97M-V's value. They share the structures and the model of the water, whose errors aren't in that spread.", "in_another_continuum": {"ωB97M-V in C-PCM": 5.1}}], "free_energy's_parts_kJ_per_mol": {"ωB97M-V energy in a vacuum": 10.7, "ωB97M-V SMD solvation": -1.0, "B3LYP-D4 nuclear motion, with spin and symmetry": -38.3, "total with no outer waters": -28.5, "ωB97M-V change to the model with outer waters": 12.7, "total with 12 outer waters": -15.8}, "species": [{"species": "[Ti(OH)₄(H₂O)₂]", "spin": "singlet", "coordination_number": 6, "shape": "distorted octahedral", "opposite_each_other": ["H₂O and OH", "H₂O and OH", "OH and OH"], "bonds_to_the_centre": [{"donor": "OH", "B3LYP-D4_lengths_Å": [1.843, 1.851, 1.873, 1.9], "ωB97M-V_bond_orders": [0.96, 0.92, 0.86, 0.77]}, {"donor": "H₂O", "B3LYP-D4_lengths_Å": [2.32, 2.424], "ωB97M-V_bond_orders": [0.22, 0.17]}], "ωB97M-V_charges_e": {"Ti": 1.49, "OH, on average": -0.43, "H₂O, on average": 0.12}, "most_positive_proton": {"on": "O", "ωB97M-V_charge_e": 0.427, "B3LYP-D4_bond_length_Å": 0.97}, "ωB97M-V_levels_eV": {"highest filled": -10.737, "lowest empty": 0.595}, "ωB97M-V_dipole_D": 10.85, "ωB97M-V_SMD_solvation_energy_kJ_per_mol": -156.3, "CCSD_T1_diagnostic": 0.0224, "B3LYP-D4_zero_point_energy_kJ_per_mol": 260.5, "symmetry_number": 2, "searched": {"relaxations by the learned potential": 264, "constitutions ranked by DFT": 17, "forms that DFT began to relax": 7}, "other_forms": [{"form": "[Ti(OH)₄]", "spin": "singlet", "shape": "tetrahedral", "donors": {"OH": 4}, "free_energy_above_it_with_no_outer_waters_kJ_per_mol": {"ωB97M-V": -23.2, "PBE0-D3(BJ)": -31.7, "r²SCAN-D4": -17.3, "LC-ωPBE-D3(BJ)": -33.4}}, {"form": "[Ti(OH)₄(H₂O)]", "spin": "singlet", "shape": "trigonal bipyramidal", "donors": {"OH": 4, "H₂O": 1}, "free_energy_above_it_with_no_outer_waters_kJ_per_mol": {"ωB97M-V": -15.1, "PBE0-D3(BJ)": -18.9, "r²SCAN-D4": -11.7, "LC-ωPBE-D3(BJ)": -19.8}}], "forms_compared_with_outer_waters": {"about": "Each is from its own search, and as DFT left it. Their free energies are by ωB97M-V and the learned potential's vibrations, and are unsure by about 10 kJ/mol. ", "forms": [{"form": "[Ti(OH)₄(H₂O)₂]", "spin": "singlet", "shape": "octahedral", "donors": {"OH": 4, "H₂O": 2}, "free_energy_kJ_per_mol": 0}, {"form": "[Ti(OH)₄(H₂O)]", "spin": "singlet", "shape": "trigonal bipyramidal", "donors": {"OH": 4, "H₂O": 1}, "free_energy_kJ_per_mol": 0}, {"form": "[Ti(OH)₄]", "spin": "singlet", "shape": "tetrahedral", "donors": {"OH": 4}, "free_energy_kJ_per_mol": 4}]}, "its_clusters_with_outer_waters": [{"hydrogen_bonds_given_to_the_outer_waters": 8, "hydrogen_bonds_taken_from_them": 6, "ωB97M-V_charge_on_them_e": 0.03, "B3LYP-D4_bonds_to_the_centre_Å": {"OH": [1.845, 1.846, 1.859, 1.969], "H₂O": [2.232, 2.536]}, "ωB97M-V_chemical_potential_less_that_with_no_outer_waters_kJ_per_mol": 7.1}, {"hydrogen_bonds_given_to_the_outer_waters": 6, "hydrogen_bonds_taken_from_them": 6, "ωB97M-V_charge_on_them_e": 0.01, "B3LYP-D4_bonds_to_the_centre_Å": {"OH": [1.823, 1.834, 1.872, 1.958], "H₂O": [2.372, 2.415]}, "ωB97M-V_chemical_potential_less_that_with_no_outer_waters_kJ_per_mol": -1.8}]}, {"species": "C₂H₆O₂", "spin": "singlet", "the_ligands'_movable_protons_are_on": {"alcohol O": 2}, "most_positive_proton": {"on": "O", "ωB97M-V_charge_e": 0.4, "B3LYP-D4_bond_length_Å": 0.97}, "ωB97M-V_most_negative_donor's_charge_e": -0.66, "ωB97M-V_levels_eV": {"highest filled": -10.149, "lowest empty": 1.141}, "ωB97M-V_dipole_D": 3.26, "ωB97M-V_SMD_solvation_energy_kJ_per_mol": -40.4, "CCSD_T1_diagnostic": 0.0103, "B3LYP-D4_zero_point_energy_kJ_per_mol": 222.2, "symmetry_number": 1, "searched": {"relaxations by the learned potential": 132, "constitutions ranked by DFT": 1, "forms that DFT began to relax": 4}, "its_clusters_with_outer_waters": [{"hydrogen_bonds_given_to_the_outer_waters": 2, "hydrogen_bonds_taken_from_them": 3, "ωB97M-V_charge_on_them_e": -0.06, "ωB97M-V_chemical_potential_less_that_with_no_outer_waters_kJ_per_mol": 10.6}, {"hydrogen_bonds_given_to_the_outer_waters": 2, "hydrogen_bonds_taken_from_them": 3, "ωB97M-V_charge_on_them_e": -0.03, "ωB97M-V_chemical_potential_less_that_with_no_outer_waters_kJ_per_mol": 19.2}, {"hydrogen_bonds_given_to_the_outer_waters": 2, "hydrogen_bonds_taken_from_them": 3, "ωB97M-V_charge_on_them_e": -0.04, "ωB97M-V_chemical_potential_less_that_with_no_outer_waters_kJ_per_mol": 11.1}]}, {"species": "[Ti(C₂H₅O₂)(OH)₃]", "spin": "singlet", "coordination_number": 5, "shape": "distorted trigonal bipyramidal", "opposite_each_other": ["OH and alcohol OH of C₂H₅O₂"], "bonds_to_the_centre": [{"donor": "alcohol O of C₂H₅O₂", "B3LYP-D4_lengths_Å": [1.841], "ωB97M-V_bond_orders": [0.9]}, {"donor": "alcohol OH of C₂H₅O₂", "B3LYP-D4_lengths_Å": [2.342], "ωB97M-V_bond_orders": [0.2]}, {"donor": "OH", "B3LYP-D4_lengths_Å": [1.832, 1.842, 1.851], "ωB97M-V_bond_orders": [0.97, 0.91, 0.88]}], "ωB97M-V_charges_e": {"Ti": 1.49, "C₂H₅O₂": -0.27, "OH, on average": -0.41}, "the_ligands'_movable_protons_are_on": {"alcohol O, bound to the centre": 1}, "most_positive_proton": {"on": "O", "ωB97M-V_charge_e": 0.424, "B3LYP-D4_bond_length_Å": 0.97}, "ωB97M-V_levels_eV": {"highest filled": -10.414, "lowest empty": 0.701}, "ωB97M-V_dipole_D": 9.66, "ωB97M-V_SMD_solvation_energy_kJ_per_mol": -105.3, "CCSD_T1_diagnostic": 0.0217, "B3LYP-D4_zero_point_energy_kJ_per_mol": 297.1, "symmetry_number": 1, "searched": {"relaxations by the learned potential": 176, "constitutions ranked by DFT": 32, "forms that DFT began to relax": 9}, "other_forms": [{"form": "[Ti(C₂H₅O₂)(OH)₃(H₂O)]", "spin": "singlet", "shape": "octahedral", "donors": {"alcohol O of C₂H₅O₂": 1, "alcohol OH of C₂H₅O₂": 1, "OH": 3, "H₂O": 1}, "the_ligands'_movable_protons_are_on": {"alcohol O, bound to the centre": 1}, "free_energy_above_it_with_no_outer_waters_kJ_per_mol": {"ωB97M-V": 16.0, "PBE0-D3(BJ)": 20.1, "r²SCAN-D4": 13.1, "LC-ωPBE-D3(BJ)": 21.1}}, {"form": "[Ti(C₂H₅O₂)(OH)₃(H₂O)₂]", "spin": "singlet", "shape": "octahedral", "donors": {"alcohol O of C₂H₅O₂": 1, "H₂O": 2, "OH": 3}, "the_ligands'_movable_protons_are_on": {"alcohol O": 1}, "free_energy_above_it_with_no_outer_waters_kJ_per_mol": {"ωB97M-V": 31.6, "PBE0-D3(BJ)": 33.7, "r²SCAN-D4": 23.3, "LC-ωPBE-D3(BJ)": 40.3}}], "B3LYP-D4_harmonic_wavenumbers_cm⁻¹": "68 97 107 138 170 184 198 209 231 236 262 274 363 436 457 553 565 580 619 646 674 709 878 921 1045 1075 1110 1191 1239 1276 1367 1424 1456 1465 3026 3049 3090 3116 3778 3784 3791 3806", "B3LYP-D4_atoms_Å": "Ti 0.000 0.000 0.000; O -0.836 1.618 0.268; C -1.068 2.628 -0.700; C -1.302 1.954 -2.039; O -0.267 0.957 -2.120; H -1.944 3.233 -0.416; H -0.188 3.293 -0.752; H -2.287 1.460 -2.066; H -1.222 2.666 -2.874; O -0.949 -1.409 -0.713; O 0.147 -0.583 1.730; O 1.786 0.067 -0.480; H 2.005 0.422 -1.356; H -0.429 0.354 -2.864; H 0.360 -0.017 2.489; H -1.395 -1.398 -1.573", "forms_compared_with_outer_waters": {"about": "Each is from its own search, and as DFT left it. Their free energies are by ωB97M-V and the learned potential's vibrations, and are unsure by about 10 kJ/mol. ", "forms": [{"form": "[Ti(C₂H₅O₂)(OH)₃]", "spin": "singlet", "shape": "trigonal bipyramidal", "donors": {"alcohol O of C₂H₅O₂": 1, "alcohol OH of C₂H₅O₂": 1, "OH": 3}, "the_ligands'_movable_protons_are_on": {"alcohol O, bound to the centre": 1}, "free_energy_kJ_per_mol": 0}, {"form": "[Ti(C₂H₅O₂)(OH)₃(H₂O)₂]", "spin": "singlet", "shape": "octahedral", "donors": {"alcohol O of C₂H₅O₂": 1, "H₂O": 2, "OH": 3}, "the_ligands'_movable_protons_are_on": {"alcohol O": 1}, "free_energy_kJ_per_mol": 27}]}, "its_clusters_with_outer_waters": [{"hydrogen_bonds_given_to_the_outer_waters": 4, "hydrogen_bonds_taken_from_them": 4, "ωB97M-V_charge_on_them_e": 0.05, "B3LYP-D4_bonds_to_the_centre_Å": {"alcohol O of C₂H₅O₂": [1.879], "alcohol OH of C₂H₅O₂": [2.318], "OH": [1.8, 1.825, 1.878]}, "ωB97M-V_chemical_potential_less_that_with_no_outer_waters_kJ_per_mol": 1.9}], "the_first_cluster's_B3LYP-D4_atoms_Å": "Ti 0.000 0.000 0.000; O -1.648 0.840 0.327; C -2.420 1.508 -0.662; C -2.220 0.790 -1.983; O -0.801 0.608 -2.088; H -3.485 1.503 -0.376; H -2.088 2.559 -0.741; H -2.718 -0.194 -1.970; H -2.601 1.382 -2.830; O -0.138 -1.722 -0.738; O 0.429 -0.425 1.696; O 1.515 0.875 -0.519; H 1.694 1.171 -1.451; H -0.583 -0.089 -2.753; H -0.097 -0.942 2.369; H -0.055 -1.758 -1.725; O -1.089 -1.880 3.368; H -1.909 -1.614 2.887; H -0.882 -2.768 2.999; O 2.819 -1.231 -3.304; H 3.520 -1.604 -3.858; H 3.097 -1.375 -2.361; O 2.187 1.453 -3.090; H 1.389 1.617 -3.614; H 2.444 0.524 -3.302; O 1.602 -3.420 0.364; H 0.946 -2.831 -0.099; H 1.745 -4.164 -0.240; O -3.145 -1.120 1.659; H -2.971 -1.885 1.073; H -2.663 -0.381 1.221; O -0.562 -4.265 1.952; H -1.275 -4.058 1.319; H 0.258 -4.006 1.469; O 0.095 -1.559 -3.456; H -0.211 -2.464 -3.718; H 1.077 -1.549 -3.521; O -0.732 -4.098 -3.993; H -1.605 -4.145 -4.411; H -0.838 -4.553 -3.120; O -0.455 -7.046 1.685; H -0.251 -7.169 0.746; H -0.493 -6.068 1.798; O -2.280 -3.208 -0.138; H -1.544 -2.598 -0.419; H -2.976 -3.114 -0.806; O 3.377 -1.344 -0.637; H 2.825 -0.552 -0.465; H 2.878 -2.082 -0.229; O -0.920 -5.295 -1.520; H -1.447 -6.108 -1.532; H -1.431 -4.670 -0.960"}], "run_times": ["a search by a learned potential (OrbMol-v2, with a cheap continuum), with single points by B3LYP-D4 in C-PCM water in PySCF, 3 runs (3 to 18 atoms): 18 to 147 s each on 8 vCPUs (AMD EPYC).", "relaxation of the likeliest forms by B3LYP-D4 in C-PCM water, in PySCF, 3 runs (15 to 22 atoms): 50 to 766 s each on 8 vCPUs (AMD EPYC, Intel Xeon).", "a search by a learned potential (OrbMol-v2, with a cheap continuum), with single points and forces by B3LYP-D4 in C-PCM water in PySCF, 2 runs (18 to 25 atoms): 146 to 776 s each on 8 vCPUs (AMD EPYC, Intel Xeon).", "relaxation of the likeliest forms by B3LYP-D4 in C-PCM water, in PySCF, 2 runs (3 to 10 atoms): 17 to 72 s each on 4 vCPUs (AMD EPYC).", "vibrations by B3LYP-D4 in C-PCM water, in PySCF, 4 runs (3 to 12 atoms): 5 to 366 s each on 4 vCPUs (AMD EPYC).", "def2-TZVPD single points in PySCF, in four functionals in SMD water, and in ωB97M-V also in C-PCM and a vacuum, 13 runs (3 to 22 atoms): 11 to 721 s each on 4 vCPUs (AMD EPYC).", "vibrations by B3LYP-D4 in C-PCM water, in PySCF, 4 runs (15 to 22 atoms): 216 to 600 s each on 16 vCPUs (AMD EPYC, Intel Xeon).", "a search for forms with more bound waters by a learned potential (OrbMol-v2, with a cheap continuum), with single points by B3LYP-D4 in C-PCM water in PySCF, 2 runs (18 to 25 atoms): 66 to 117 s each on 8 vCPUs (AMD EPYC, Intel Xeon).", "a search of outer waters by a learned potential (OrbMol-v2, with a cheap continuum), 13 runs (45 to 58 atoms): 400 to 1,163 s each on 32 vCPUs (AMD EPYC, Intel Xeon).", "relaxation with outer waters by B3LYP-D4 in C-PCM water, in PySCF, 23 runs (45 to 58 atoms): 384 to 1,740 s each on 16 vCPUs (AMD EPYC, Intel Xeon).", "a search of outer waters by a learned potential (OrbMol-v2, with a cheap continuum), with a closed-shell stand-in for the centre, 10 runs (45 to 58 atoms): 612 to 1,769 s each on 32 vCPUs (AMD EPYC, Intel Xeon).", "def2-TZVPD single points in PySCF, in three functionals in SMD water, 12 runs (45 to 52 atoms): 429 to 1,201 s each on 16 vCPUs (AMD EPYC, Intel Xeon).", "vibrations with outer waters by B3LYP-D4 in C-PCM water, in PySCF, 9 runs (46 to 52 atoms): 1,143 to 2,935 s each on 32 vCPUs (AMD EPYC, Intel Xeon).", "def2-TZVPD single points in PySCF, in three functionals in SMD water (58 atoms): 1,399 s on 32 vCPUs (AMD EPYC)."]}